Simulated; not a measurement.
{"formula": "Sc3Pt2AuIn3", "space_group": "P-62m", "property": "optical response and colour of a metal", "method": {"name": "r²SCAN", "program": "dft", "known_error": "In our tests on 21 metals, its reflectance near 633 nm missed the measured one by 4 percentage points in the median, but by 19 to 28 in copper, TiN and AuAl₂, and in an earlier test by 38 in VN."}, "notes": ["The spectrum is that of independent particles, without local fields or spin–orbit coupling. The free electrons' damping isn't calculated, but taken as 0.1 eV. The transitions between bands are smeared by 0.1 eV, and their lifetimes, which would smooth peaks and dips, are left out.", "A reflectance is a flat surface's at normal incidence, and the colour is that of its mirror reflection in daylight. They and ε are means over polarisations. The film is free-standing and has that mean ε, and the sunlight is AM1.5G. The sphere is far smaller than the wavelength, and a value for a range is a mean over photon energy. The dip is the lowest clear local minimum from 390 to 750 nm, and its place is only rough.", "The lowest plasmon is taken as the first energy at which ε₁ rises through zero with an ε₂ under 2, or under 5 if that zero is sharp. The strongest peak of energy loss can lie far higher. Over 8 eV ε₁ often grazes zero, so the plasmon can be many eV wide, and another zero could have counted. Its energy hasn't been tested against measurement."], "values": {"unscreened_plasma_energy_of_free_electrons_eV": 3.72, "least_unscreened_plasma_energy_over_polarisations_eV": 2.29, "polarisation_of_plasmon_and_onset": "along c", "lowest_plasmon_eV": 11.72, "interband_onset_eV": null, "reflectance_percent": {"450 nm": 46, "550 nm": 58, "633 nm": 60, "650 nm": 59}, "permittivity_at_633_nm": {"ε1": -0.18, "ε2": 30}, "dip_in_reflectance": {"wavelength_nm": 450, "reflectance_percent": 46}, "interband_ε2": {"0.5 eV": 16, "0.75 eV": 10, "1 eV": 11, "1.25 eV": 31, "1.5 eV": 34, "2 eV": 28, "3 eV": 14, "5 eV": 8.4}, "plasmonic_quality_−ε1/ε2_at_633_nm": 0.01, "colour_CIELAB": {"L*": 80, "a*": -1, "b*": 10, "C*": 10}, "sunlight_absorbed_by_an_opaque_piece_percent": 44, "daylight_through_a_10_nm_film_percent": 21, "width_of_hyperbolic_range_eV": 0.2, "absorption_of_a_small_sphere_in_water_um2_per_um3": {"400 to 700 nm": 15, "700 to 1350 nm": 3.9}, "mean_interband_ε2_from_800_to_2500_nm": 20}, "structure": {"cell": {"a": 7.681, "c": 3.451}, "sites": [["Sc", "3f", 0.3973, 0, 0], ["Pt", "2d", "1/3", "2/3", 0.5], ["Au", "1a", 0, 0, 0], ["In", "3g", 0.7183, 0, 0.5]], "relaxed_in": "r²SCAN", "starting_structure": "a calculated one from the Open Quantum Materials Database"}, "ground_state": {"method": "r²SCAN", "program": "dft", "energy_above_hull_meV_per_atom": 2, "magnetic_order": "none"}, "notes_on_the_results": {"notes": ["The free electrons' plasma energy is 3.72 eV (2.3 across c and 5.6 along c). The plasmon is given for light polarised along c, where the crystal conducts best. That polarisation's ε₁ first rises through zero at 0.99 eV, but with an ε₂ of 9.0 that is too damped to count as a plasmon. The lowest zero that is sharp, or has little loss, is the plasmon at 11.72 eV.", "Up to 8 eV, the mean ε₂ of the transitions between bands has a local peak of 37 at 1.4 eV. For light polarised along c, the ε₂ of the transitions between bands is already over 1 at 0.3 eV, the lowest energy that is looked at, so no onset is given. A clear window, in which it stays under 1 just above the plasmon, is looked for only where the plasmon lies under 5 eV.", "At 633 nm, by axis, ε is 1.1 + 34i across c and −2.7 + 21i along c. Depending on the polarisation, it reflects 62% across c and 57% along c, a contrast of 4 points by the unrounded values.", "The absorption of a small sphere of it in water has no strong, clear peak between 0.5 and 5 eV, but rises to 62 μm² per μm³ by 5 eV. The sphere's plasmon needs ε₁ near −3.5 and a small ε₂.", "From 0.72 eV to 0.92 eV the crystal is hyperbolic: ε₁ is negative for one polarisation and positive for another, and in both larger in size than ε₂. The loss matters least at 0.88 eV, where ε is 22 + 13i across c and −14 + 7.4i along c. Its lower end is set by the positive ε₁, and just beyond it ε is 16 + 16i across c. Its upper end is set by the negative ε₁, and just beyond it ε is −7.3 + 7.6i along c."]}, "run_times": {"this_property": ["r²SCAN single point with independent-particle optics (9 atoms, 468 k-points, 143 bands, k·p interpolation between the k-points): 1.8 min on 4 vCPUs (AMD EPYC)."]}}